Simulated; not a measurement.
{"formula": "CuCr(PO4)2", "space_group": "P2_1/m", "property": "relaxed structure and formation energy", "method": {"name": "r²SCAN+U (U = 1 eV on Cr)", "program": "dft", "known_error": "On oxides and halides with a U in our tests, it missed measured formation enthalpies by 0.03 eV per atom and volumes by 1% on average. Its competing phases and elements may have used any of our builds. Put on one zero, their energies agreed within 0.13 meV per atom in nine of ten, but about one magnetic run in fifty ended in another state."}, "notes": ["A learned potential took the relaxation's first steps, and DFT finished it. No distortion of lower symmetry was looked for, except any that an order of spins or orbitals brings, so the crystal may be unstable against one.", "The hull is built from a list of measured and predicted phases of these elements, in the same method. Most of those were relaxed by a learned potential and then loosely by DFT, which in a few left the potential's cell as it was.", "The energies of the metals with a U, and of O₂, F₂ and Cl₂, each have a shift that is fitted to measured formation enthalpies.", "A label such as P1 counts that element's sites, in the structure's order.", "The formation energy is relative to fcc Cu, Cr's fitted energy, black P (measured enthalpies usually start from red P or else from white P, which lies higher) and O₂'s fitted energy.", "Our list of phases has no other structure of this formula, so none was compared.", "r²SCAN binds monovalent Cu in oxides too weakly against divalent Cu and the metal, by about 0.1 eV for each Cu atom in our test against measurement. So it makes Cu₂O unstable against CuO and Cu, though the real one is stable.", "Its gap is called direct or indirect in the zone of the magnetic cell, which is twice as large as the crystal's primitive cell and folds its bands.", "r²SCAN+U can choose the wrong magnetic order, or give one to a crystal that really has none."], "caution": "Some of these results are doubtful; see the notes after them.", "values": {"formation_energy_eV_per_atom": -2.059, "energy_above_hull_meV_per_atom": 53, "band_gap_eV": 0.12, "gap_is_direct": true, "least_direct_gap_eV": 0.12, "density_g_per_cm3": 3.99, "volume_Å3_per_atom": 10.61, "magnetic_order": "antiferromagnetic", "kind_of_order_is_decided_in_this_method": true, "net_moment_μB_per_formula_unit": 0.0, "dimensions_of_bonding": 3, "is_polar": false, "nearest_neighbours_Å": {"P–O": 1.51, "Cu–O": 1.89, "Cr–O": 1.91}, "neighbours": {"Cu": "6 O at 1.89 to 2.17 Å [CuO₆ octahedron, uneven bonds, angles 68 to 108°]", "Cr": "6 O at 1.91 to 2.02 Å [CrO₆ octahedron, angles 72 to 109°]", "P1 and P2": "4 O at 1.51 to 1.58 Å", "O1 and O3": "1 P at 1.51 to 1.52 Å and 1 Cr at 1.91 to 1.94 Å (P–O–Cr 133 to 138°)", "O2 and O4": "1 P at 1.51 Å and 1 Cu at 1.89 to 1.91 Å (P–O–Cu 130 to 134°)", "O5 and O6": "1 P at 1.57 to 1.58 Å, 1 Cr at 1.97 to 2.02 Å and 1 Cu at 2.03 to 2.17 Å"}, "shortest_distances_of_other_pairs_Å": {"Cu–Cr": 3.66}, "lowest_mixture_of_other_formulas": [{"formula": "CuCr2(P2O7)2", "space_group": "P2_1/c", "share_of_atoms": 0.7, "formation_energy_eV_per_atom": -2.324, "structure_is_by_analogy": true}, {"formula": "Cu2P2O7", "space_group": "C2/c", "share_of_atoms": 0.183, "formation_energy_eV_per_atom": -1.905, "structure_is_from": "the Materials Project"}, {"formula": "CuCrO4", "space_group": "Cmcm", "share_of_atoms": 0.1, "formation_energy_eV_per_atom": -1.363, "structure_is_from": "the Materials Project"}, {"formula": "O2", "share_of_atoms": 0.017}], "energy_above_that_mixture_meV_per_atom": 53}, "structure": {"cell": {"a": 4.685, "b": 5.635, "c": 9.642, "beta": 90.91}, "sites": [["Cu", "2e", 0.0656, 0.25, 0.2275], ["Cr", "2e", 0.4437, 0.25, 0.7292], ["P", "2e", 0.6113, 0.25, 0.4119], ["P", "2e", 0.881, 0.25, 0.9124], ["O", "2e", 0.197, 0.25, 0.8846], ["O", "2e", 0.2903, 0.25, 0.3916], ["O", "2e", 0.68, 0.25, 0.5664], ["O", "2e", 0.8244, 0.25, 0.0656], ["O", "4f", 0.2815, 0.5409, 0.1641], ["O", "4f", 0.2413, 0.5353, 0.6618]], "relaxed_in": "r²SCAN+U (U = 1 eV on Cr)", "before_relaxation": {"source": "a calculated one from the Alexandria database", "space_group": "P2_1/m", "cell": {"a": 4.957, "b": 5.928, "c": 10.138, "beta": 95.94}, "sites": [["Cu", "2e", 0.1514, 0.25, 0.1945], ["Cr", "2e", 0.4557, 0.25, 0.7104], ["P", "2e", 0.6123, 0.25, 0.4037], ["P", "2e", 0.945, 0.25, 0.8917], ["O", "2e", 0.2393, 0.25, 0.8668], ["O", "2e", 0.2967, 0.25, 0.3686], ["O", "2e", 0.6604, 0.25, 0.5553], ["O", "2e", 0.9089, 0.25, 0.0405], ["O", "4f", 0.2384, 0.5566, 0.1798], ["O", "4f", 0.2661, 0.5366, 0.6571]]}}, "notes_on_the_results": {"notes": ["The crystal's relaxation moved far from the starting structure.", "Through its 6 O, Cu shares an edge with 1 P, and corners with 4 Cr and 4 P. Through its 6 O, Cr shares an edge with 1 P, and corners with 4 Cu and 4 P. Through its 4 O, P1 shares an edge with 1 Cu, and corners with 1 Cu and 3 Cr. Through its 4 O, P2 shares an edge with 1 Cr, and corners with 3 Cu and 1 Cr.", "Occupations of the d shells' natural orbitals, out of 1 for each spin, with U = 1 eV on Cr: Cr, majority 0.96, 0.90 × 2, 0.31, 0.30 and minority 0.25, 0.24, 0.11, 0.10, 0.09.", "The electrons with a U may settle in several states, and this is the lowest that a search found in this cell.", "The crystal has moments on Cu, which has no U, and in our tests on such compounds so narrow a gap in r²SCAN+U was typically a seventh of HSE06's."]}, "run_times": {"relaxation_and_ground_state": ["The learned potential PET-OMat, first guess at the structure, which DFT may not use (24 atoms): 12 s on 4 vCPUs (AMD EPYC).", "r²SCAN+U single point, 2 runs (24 atoms, 36 k-points, spin-polarised): 24 to 26 s each on 4 vCPUs (AMD EPYC).", "r²SCAN+U single point, 58 runs: from 10 s (48 atoms, 12 k-points, spin-polarised, light settings) to 1.8 min (48 atoms, 160 k-points, spin-polarised) on 16 vCPUs (AMD EPYC), summing to 28 min.", "r²SCAN+U search for the lowest filling of the orbitals, 2 runs (spin-polarised, light settings): 50 s (48 atoms, 9 k-points) and 52 s (24 atoms, 12 k-points) on 4 vCPUs (AMD EPYC).", "r²SCAN+U relaxation, 9 runs (spin-polarised): from 31 s (48 atoms, 36 k-points, 2 steps) to 4.2 min (24 atoms, 140 k-points, 24 steps) on 16 vCPUs (AMD EPYC), summing to 18 min.", "r²SCAN+U single point with band energies, 3 runs (48 atoms, 160 k-points, spin-polarised): from 86 s (bands at 18 k-points) to 2.5 min (bands at 17 k-points) on 16 vCPUs, summing to 6.2 min.", "Together these used 14 vCPU-hours."]}}